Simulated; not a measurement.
{"formula": "Pt5TlAs", "space_group": "P4/mmm", "property": "Bader charges", "method": {"name": "r²SCAN, with Bader's analysis of the density", "program": "our DFT code", "known_error": "In our tests on over 100 crystals, our DFT code's and VASP's mean charges of an element differed by 0.01 e in the median, and by about 0.3 e at most, in perchlorates, where our DFT code's match a calculation with all the electrons."}, "notes": ["Sites are numbered by element in the order of the structure's list, and are given only where an element's atoms differ by 0.05 e or more.", "A Bader charge is not an oxidation state: in a salt it's usually smaller, and in an alloy it also counts how the atoms share the space.", "Our own script averages the atoms' charges, and gives any maximum of the density on a bond between two like atoms of a non-metal or metalloid to those atoms.", "Electrons between the atoms, as in an electride, count as an atom's unless the density has a maximum there.", "The values leave out spin–orbit coupling."], "values": {"mean_charges_e": {"Pt": -0.24, "Tl": 0.74, "As": 0.48}, "charges_of_unlike_sites_e": {"Pt1": -0.31, "Pt2": -0.23}, "mean_basin_volumes_Å3": {"Pt": 17.9, "Tl": 15.6, "As": 12.4}}, "structure": {"cell": {"a": 4.035, "c": 7.202}, "sites": [["Pt", "1a", 0, 0, 0], ["Pt", "4i", 0, 0.5, 0.2912], ["Tl", "1c", 0.5, 0.5, 0], ["As", "1b", 0, 0, 0.5]], "relaxed_in": "r²SCAN", "starting_structure": "a calculated one from the Materials Project"}, "ground_state": {"method": "r²SCAN", "program": "our DFT code", "energy_above_hull_meV_per_atom": 35, "magnetic_order": "none"}, "run_times": {"this_property": ["Our DFT code, r²SCAN single point with Bader charges (7 atoms, 720 k-points): 18 s on 4 vCPUs (AMD EPYC)."]}}